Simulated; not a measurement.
{"formula": "La2RuIr3Sb4", "space_group": "P-4m2", "property": "orbital make-up of the electronic states", "method": {"name": "r²SCAN, with Löwdin's projections of the states", "program": "our DFT code", "known_error": "In our tests on 61 crystals, our DFT code and VASP agreed within 0.05 eV on a centre and 1 point on a share nine times in ten, but another choice of orbitals often changes a share by 10 to 60% of itself, and typically moves a centre by 0.1 eV, or by 0.3 for an early metal's d and 0.7 for a metal's p."}, "notes": ["Our DFT code projects the states on free atoms' orbitals, made orthogonal by Löwdin's method, and our own script averages over energy, so counts and shares are approximate.", "A shell's centre is the mean energy of the middle 80% of its filled states, over all its element's atoms, and its marks are the means around their 10% and 90% points. Its count includes its share of the bonds, so a formally empty shell has one too.", "Energies are from the Fermi level, and states are counted down to −12 eV, or −17 for La 5d, Sb 5s and Sb 5p. A shell may have gaps between its marks, so its centre is a mean and needn't be a level. Weight in a distant band can pull a mark far out, and the centre too.", "Densities of states are of both spins, and are converged to about 5%, except beside narrow peaks and in dips. Those at the Fermi level are averaged over about 0.1 eV, so beside a steep edge they take in its tail.", "The rest of the states lies in shells that aren't named, such as most elements' outer s, or in no orbital, as between the atoms. Most metals' empty p shells aren't projected on, so their neighbours' counts and shares take in part of that weight.", "The d shell of La is wide enough to take in part of the neighbours' states, so its weight in the filled states and at the Fermi level can be too high.", "The f shell of La is empty in the free atom, so its count is mixed in from other states, and its weight in the filled states and at the Fermi level depends much on the projection.", "These states are calculated without spin–orbit coupling, which would split Ir 5d and Sb 5p."], "structure": {"cell": {"a": 4.536, "c": 10.581}, "sites": [["La", "2g", 0, 0.5, 0.2491], ["Ru", "1a", 0, 0, 0], ["Ir", "1b", 0.5, 0.5, 0], ["Ir", "2g", 0, 0.5, 0.6229], ["Sb", "1c", 0.5, 0.5, 0.5], ["Sb", "1d", 0, 0, 0.5], ["Sb", "2g", 0, 0.5, 0.869]], "relaxed_in": "r²SCAN", "starting_structure": "a calculated one from the Alexandria database"}, "values": {"filled_shells": {"La 5d": {"electrons_per_atom": 2.2, "centre_eV": -2.65, "lower_mark_eV": -8.0, "upper_mark_eV": -0.4}, "La 4f": {"electrons_per_atom": 0.2, "centre_eV": -1.87, "lower_mark_eV": -5.1, "upper_mark_eV": -0.3}, "Ru 4d": {"electrons_per_atom": 7.6, "centre_eV": -2.24, "lower_mark_eV": -4.6, "upper_mark_eV": -0.9}, "Ir 5d": {"electrons_per_atom": 8.2, "centre_eV": -3.1, "lower_mark_eV": -5.3, "upper_mark_eV": -1.4}, "Sb 5s": {"electrons_per_atom": 1.5, "centre_eV": -10.5, "lower_mark_eV": -12.0, "upper_mark_eV": -5.6}, "Sb 5p": {"electrons_per_atom": 3.2, "centre_eV": -4.32, "lower_mark_eV": -6.6, "upper_mark_eV": -1.2}}, "states_at_the_fermi_level_per_eV_per_atom": 0.54, "mean_states_per_eV_per_atom_in_ranges_from_the_fermi_level": {"−1.5 to 0 eV": 0.61, "−0.3 to 0 eV": 0.42, "0 to 0.3 eV": 0.52, "0 to 1.5 eV": 0.47}, "shares_at_the_fermi_level_percent": {"La 5d": 30, "Ir 5d": 21, "Sb 5p": 20, "Ru 4d": 13, "La 4f": 5, "Sb 5s": 4, "the rest": 8}, "states_at_the_fermi_level_per_eV_per_atom_of_its_element": {"La 5d": 0.8, "La 4f": 0.12, "Ru 4d": 0.69, "Ir 5d": 0.38, "Sb 5s": 0.055, "Sb 5p": 0.26}}, "ground_state": {"method": "r²SCAN", "program": "our DFT code", "energy_above_hull_meV_per_atom": 23, "magnetic_order": "none"}, "notes_on_the_results": {"notes": ["Within 1.5 eV of the Fermi level the density of states, per eV and atom and averaged over about 0.1 eV, is highest (1.03) at the lower end of that range. Within 1.5 eV of the Fermi level it is lowest (0.35) at +0.95 eV."]}, "run_times": {"this_property": ["Our DFT code, r²SCAN single point with density of states (10 atoms, 256 k-points, 1,575-point k-mesh for the density of states): 40 s on 16 vCPUs (AMD EPYC)."]}}